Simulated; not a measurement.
{"material": "amorphous W₆₂Zn₃₈", "nominal_atomic_percent": {"W": 62.0, "Zn": 38.0}, "how_its_cells_were_made": "The learned potential PET-MAD-S 1.6 cooled 6 melts of about 100 atoms (starting temperature 2500 to 3000 K) at 20 to 180 K/ps, with its pressure corrected to DFT's, to 45% of their starting temperature, and then to 300 K in a few ps. VASP, in r²SCAN at one k-point, without spin, then relaxed each glass's atoms and volume at 0 K. So fast a quench leaves more disorder than a real glass has, and the composition may really crystallise or unmix.", "cell": "Number 2 of 6. One cell's values scatter about the glass's.", "atoms_in_the_cell": {"W": 62, "Zn": 38}, "structure": {"method": "A learned potential's quench, relaxed in r²SCAN by VASP.", "cubic_cell_side_angstrom": 11.556, "positions_angstrom": {"W": [[5.52, 2.36, 0.5], [0.49, 7.61, 0.52], [2.0, 4.07, 2.79], [3.03, 8.83, 4.04], [0.19, 4.44, 5.23], [5.27, 8.33, 7.7], [6.44, 6.38, 9.09], [10.82, 2.86, 3.25], [0.86, 6.84, 9.41], [2.7, 2.91, 0.42], [8.03, 2.68, 5.19], [2.04, 5.43, 0.15], [7.53, 7.02, 6.66], [11.26, 9.14, 8.25], [5.95, 10.79, 8.4], [9.33, 2.44, 10.89], [3.63, 6.46, 9.11], [8.06, 9.13, 8.71], [10.46, 1.07, 1.06], [9.06, 4.74, 3.67], [1.14, 11.42, 8.63], [11.54, 5.63, 2.4], [2.75, 6.91, 2.08], [10.37, 6.97, 4.59], [9.65, 0.65, 4.26], [6.79, 4.35, 7.32], [8.72, 0.11, 6.84], [1.74, 6.4, 4.58], [10.72, 5.59, 10.93], [6.25, 1.42, 7.02], [6.34, 0.68, 4.47], [11.05, 4.34, 8.2], [7.88, 8.02, 3.94], [4.03, 2.33, 2.88], [9.48, 6.84, 8.51], [1.19, 1.81, 4.71], [7.07, 9.88, 5.87], [8.26, 1.71, 2.21], [4.72, 5.66, 6.69], [5.21, 6.75, 0.12], [5.73, 8.84, 10.24], [9.28, 4.88, 6.32], [6.03, 0.23, 1.95], [10.49, 11.19, 10.2], [10.07, 8.54, 10.55], [4.57, 4.65, 1.48], [8.19, 10.47, 2.8], [4.61, 10.34, 5.9], [4.14, 3.33, 7.82], [9.6, 7.33, 1.78], [9.52, 9.05, 6.32], [0.67, 8.92, 5.55], [11.3, 11.39, 6.28], [8.13, 6.85, 11.13], [5.24, 7.73, 5.21], [3.57, 11.37, 3.45], [4.51, 4.33, 10.35], [3.57, 1.79, 9.88], [9.2, 4.35, 1.1], [7.07, 8.69, 1.11], [1.48, 2.3, 7.3], [0.04, 6.77, 6.88]], "Zn": [[1.49, 1.29, 2.17], [2.05, 5.13, 7.23], [5.32, 7.33, 2.67], [10.49, 2.4, 6.15], [8.6, 2.65, 7.95], [10.29, 9.57, 3.82], [5.4, 3.32, 5.21], [3.85, 1.48, 5.52], [8.56, 4.61, 9.5], [0.12, 3.47, 0.72], [6.73, 5.45, 4.69], [3.61, 0.41, 0.82], [6.91, 4.49, 11.36], [4.2, 5.39, 3.98], [2.53, 9.01, 8.52], [6.41, 2.54, 9.51], [7.2, 5.97, 2.0], [6.56, 3.55, 2.94], [1.38, 0.38, 11.35], [0.53, 2.27, 10.1], [2.84, 7.64, 6.6], [1.97, 4.11, 9.42], [2.21, 11.11, 5.9], [5.72, 0.01, 10.87], [3.01, 8.11, 11.09], [8.07, 0.52, 9.37], [0.58, 8.24, 3.01], [1.99, 9.77, 1.54], [8.18, 11.22, 0.18], [0.86, 10.9, 3.68], [10.62, 1.49, 8.4], [1.07, 9.59, 10.56], [4.43, 9.43, 1.3], [2.88, 3.81, 5.36], [3.67, 0.45, 7.74], [10.62, 9.94, 1.23], [5.73, 9.68, 3.49], [3.53, 10.64, 10.02]]}}, "density": {"method": "The volume that VASP's r²SCAN gave after the learned potential's quench.", "known_error": "Against 31 measured amorphous metals it was 3% high on average, and its root-mean-square error in a change was 9%.", "g_per_cm3": 14.9}, "resistivity": {"method": "Calculated by the Kubo–Greenwood formula, in r²SCAN without spin, by our plane-wave PAW DFT code, at 500 eV on a shifted 3×3×3 mesh. The formula's delta function is broadened to a half-width of 0.1 eV at 1/e of its height. The conductivity is averaged over the axes. The structure is VASP's relaxed one, with no thermal motion, so the temperature enters only by the Fermi function. Spin–orbit coupling, localisation beyond the cell, and a real sample's impurities, voids and surfaces are left out.", "known_error": "It narrowly missed our bar on 93 measured amorphous metals with under 40% of Mn, Fe and Co. It was about 10% low on average, and the root-mean-square error of the logarithm was 26% (32% among films), against 53% for one constant. By a split made afterwards, the 71 that are based on transition metals give 21% against 28%, with 83% of clearly different pairs in the right order, where our bar is 85%. All ten that measure over 300 µΩ cm came out at 0.4 to 0.7 of that. Only one of the 93 held nitrogen, and none was a boride or phosphide of an early transition metal.", "cautions": ["Some of these results are doubtful; see the notes after them."], "at_300_k_microohm_cm": 188.0, "at_other_broadenings_microohm_cm": {"0.05 eV": 207.0, "0.2 eV": 179.0, "0.4 eV": 173.0}, "notes_on_the_results": {"cautions": ["In this cell, Bragg reflections are stronger than in most of our glasses, and such partial order can lower the resistivity.", "Among the checked alloys that were calculated at 100 to 200 µΩ cm, one constant did as well as this method (22%), so a small difference from another such alloy may not be real."]}}, "density_of_states": {"method": "Our sums over the same levels, in r²SCAN without spin, by our plane-wave PAW DFT code, each broadened by exp(−x²/s²) with s = 0.15 eV, and counting both spins.", "known_error": "It wasn't checked against measurements. A measured Sommerfeld coefficient is larger than the bare one, by the electrons' coupling to vibrations and spins.", "at_the_fermi_level_per_ev_and_atom": 0.48}, "run_times": ["r²SCAN ground state and Kubo–Greenwood sums in our DFT code (100 atoms): 257 s on 16 vCPUs (AMD EPYC)."]}